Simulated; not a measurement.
{"formula": "ZrO2", "space_group": "P4_2/nmc", "property": "effective masses", "method": {"name": "r²SCAN without spin–orbit coupling or phonons, as the bare bands' conductivity masses, averaged over each edge's carriers at 300 K", "program": "The DFT code and BoltzTraP2 26.3.1", "known_error": "In our tests against HSE06 with spin–orbit coupling, r²SCAN's mean masses were 8% off for the electrons of 12 semiconductors and 13% off for the holes of nine, which were mostly too light."}, "notes": ["A carrier's mass is the harmonic mean over directions.", "The distance to the next band is the least at one k-point, among the states within 0.1 eV of the edge.", "Coordinates of k are in the reciprocal axes of the conventional cell.", "The remaining notes are on the crystal's structure and ground state.", "The gap in r²SCAN is typically 20 to 30% too narrow, by our tests."], "caution": "Some of these results are doubtful; see the notes after them.", "structure": {"origin_choice": 2, "cell": {"a": 3.601, "c": 5.228}, "sites": [["Zr", "2a", 0.75, 0.25, 0.75], ["O", "4d", 0.25, 0.25, 0.0532]], "relaxed_in": "r²SCAN", "starting_structure": "a calculated one from the Materials Project"}, "values": {"electron_mass_mₑ": 0.89, "electron_masses_by_direction_mₑ": {"in the ab plane": 0.68, "along c": 2.4}, "electron_density_of_states_mass_mₑ": 1.0, "effective_density_of_conduction_states_at_300_K_per_cm3": 2.5e+19, "conduction_bottom_at": "Γ", "distance_to_the_next_conduction_band_eV": 0.45, "hole_mass_mₑ": 1.8, "hole_masses_by_direction_mₑ": {"in the ab plane": 3.8, "along c": 0.89}, "hole_density_of_states_mass_mₑ": 8.0, "effective_density_of_valence_states_at_300_K_per_cm3": 5.7e+20, "valence_top_at": "near k = (0.23, 0.23, 0)", "distance_to_the_next_valence_band_eV": 0.0}, "ground_state": {"method": "r²SCAN", "program": "dft", "energy_above_hull_meV_per_atom": 27, "magnetic_order": "none"}, "notes_on_the_results": {"notes": ["HSE06 puts the valence top at Z, so the holes' masses may differ from these.", "The remaining notes are on the crystal's structure and ground state.", "The crystal lies 27 meV per atom above another structure of this formula, a measured one (COD 2300296) in space group P2_1/c."]}, "run_times": {"this_property": ["r²SCAN single point with band energies, 6 runs (6 atoms, 150 k-points): from 1 s (bands at 1 k-point) to 18 s (bands at 250 k-points) on 4 vCPUs, summing to 47 s.", "BoltzTraP2, band interpolation and Boltzmann transport (6 atoms, 5 bands, 575 irreducible k-points): 13 s on 4 vCPUs (AMD EPYC).", "Together these used 4.0 vCPU-minutes."]}}